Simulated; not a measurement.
{"property": "core-level binding energies and their shifts (XPS)", "surface": "amorphous SiO₂ with 4.1 Si–CH₃ per nm²", "species": "Si(OEt)4 (tetraethoxysilane), adsorbed whole. No atom of it is within bonding distance of the surface, and it has no ordinary hydrogen bond.", "structure_from": "r²SCAN+rVV10 in our DFT code relaxed it, after a search with a learned potential. It's the lowest structure found in which the adsorbate stays whole, and its reactions, which may lead lower, weren't searched for. In that functional it lies at -0.78 eV from the clean slab and the free adsorbate.", "series": ["Core levels after adsorption of the compounds SiX4 on amorphous SiO₂ with 4.1 Si–CH₃ per nm², changing the ligands", "Core levels after adsorption of Si(OEt)4 on the metals, nitrides and oxides that meet in selective deposition, changing the surface", "Core levels after adsorption of Si(OEt)4 on amorphous SiO₂, changing how the surface is ended"], "slab": "The slab was cut from a glass that the learned potential PET-MAD-S 1.6 quenched from the melt, and that r²SCAN+rVV10 relaxed to zero stress. Its lower part is held, and the cut bonds there are capped with H or OH. That potential chose which silanols to condense, and annealed the top, and r²SCAN+rVV10 then chose among several forms. CH₃ took the place of every silanol's OH, and one Si bears two. Here its cell has 58 O, 30 Si, 44 H and 14 C in all, on 1.45 nm², which makes 0.69 of the added species per nm². This is one patch of 1.5 nm² of one glass, whose sites differ from each other and from other patches'. It has strained small rings, and hollows about 5 Å deep. Its CH₃ are crowded, so taking one off can also release strain.", "definition": "A binding energy is the energy that takes one electron out of that atom's core shell, with the other electrons relaxed and the nuclei held, as in the main line of an X-ray photoelectron spectrum (XPS). It counts from the clean face's vacuum level, with the substrate's own lines held where they are on the clean face, as spectra are aligned in practice. A measured spectrum counts from the sample's Fermi level, and so lies several eV lower, so it's the distances between the lines here, the substrate's included, that compare with one. A shift is this line less the other, so that a positive one is a higher binding energy. Its initial-state part is the change in the depth of the shell's Kohn–Sham level without a hole, and its final-state part is the rest, which is negative where the hole is better screened. Satellites, multiplets and vibrations are left out.", "method": "Plane-wave PAW DFT in VASP 6.6.1, in r²SCAN, HSE06 and PBEsol, all on that one structure, with a cutoff of 450 eV, real-space projectors, Gaussian smearing of 0.05 eV, the Γ point, and the Coulomb kernel cut off across the vacuum. The PAW files are O, Si_GW, H and C. Each energy is the difference of two self-consistent total energies, with and without the hole (ΔSCF). The hole is spherical and has no spin, and the rest of the core is frozen. The runs have no spin. The electron leaves the slab. Our own classical correction turns the thin slab, with a hole in every cell, into a thick solid with one hole. It treats the hole as a charge in a layered dielectric (after Komsa and Pasquarello, Phys. Rev. Lett. 110, 095505, 2013), whose permittivity is the slab's own answer to a field in r²SCAN. With a hole the bands' fillings are held, with few or no empty bands, so VASP's warnings of too few bands and of their order are expected. The energy is minimised until a step gains under 3 meV, or for at most 16 steps (twice, if those still gain over 30), in PBEsol from the ground state's orbitals, and then in each other functional from the last one's. That aims at the state which grows out of the ground state, though where the hole pulls an empty level down, electrons can drift into it. Charges are Bader's, from critic2, and count the hole's own. They're only a rough guide to a shift, since a hole makes its atom's basin swell, and the border between two atoms of one element moves easily. So a species' gain of Bader electrons overstates what the hole draws from the slab, most of all where its atom is bonded to the surface. A bond here is a distance within about 0.4 Å of the sum of two covalent radii.", "scale": "The calculation gives only differences, so each functional is made to match one measured line of each element, which no shift depends on: Si 2p3/2 at 107.1 eV in SiH4 gas (our estimate from the 107.3 eV that Ozaki et al., 2016 give for Si 2p, which we take for the doublet's centre); O 1s at 539.9 eV in H2O gas (as given by Ozaki et al., 2016); C 1s at 290.84 eV in CH4 gas (as given by Wang and Chong, 2025).", "known_errors": "Our lab check was on OH, water and small molecules on oxides, half of them on TiO₂. r²SCAN missed 14 measured shifts between two lines of one element in one sample by 0.30 eV on average, or 11% of their mean size (HSE06 by 0.31 eV and PBEsol by 0.29 eV), and by 1.1 at most, and had the right sign in 14 of the 14 of 0.2 eV or more. It missed 4 distances between lines of unlike elements by 0.34 eV on average, or 0.16% (HSE06 by 0.26 eV and PBEsol by 0.53 eV), and by 0.5 at most. That met our own marks. It had no case like this one, with such a species on this sort of substrate, so these values' errors may be larger. On the molecules by which we chose the PAW files, r²SCAN's shifts differed on average from those of all-electron PySCF, whose whole core relaxes, by 0.18 eV for Si (7%; 6 molecules; 0.11 eV in the final-state part alone), 0.03 eV for O (2%; 8 molecules; 0.05 eV in the final-state part alone) and 0.05 eV for C (1%; 10 molecules; 0.03 eV in the final-state part alone). In tests on a few insulators and semiconductors, a line moved by 0.03 eV on average and 0.16 at most with the holes twice as far apart, at the same coverage (21 holes, in PBEsol); by 0.03 eV on average and 0.10 at most with a thicker slab (9 holes, in PBEsol); by 0.01 eV on average and 0.08 at most with a finer k-mesh (15 holes, in PBEsol); by 0.03 eV on average and 0.13 at most with a cutoff of 600 eV and exact projectors (9 holes, in r²SCAN). Between our thin slabs of one compound, the distance of the substrate's own lines from each other varies by up to about 0.4 eV (0.7 in SrTiO₃). No shift of a surface species from a free molecule was checked against measurements, and such a one also has the error of the face's vacuum level. The lines are for this coverage, and include the field of the species in the other cells. In three PBEsol tests outside metals, a quarter of the coverage moved a line by 0.14 to 0.37 eV, or 14 to 27% of the species' change to the vacuum level. A line also depends on its structure: bonds 0.02 Å shorter moved one molecule's Hf 4f by 0.22 eV.", "substrate": {"about": "Its own lines are of a hole on one atom near the clean slab's middle, which is only 5 Å under its outermost atoms, moved by their initial-state shifts to the mean of that element's atoms there.", "binding_energy_eV": {"Si 2p3/2": {"r²SCAN": 108.09, "HSE06": 108.1, "PBEsol": 107.83}, "O 1s": {"r²SCAN": 537.34, "HSE06": 537.28, "PBEsol": 537.31}}, "standard_deviation_of_those_atoms'_levels_in_r²SCAN_eV": {"Si": 0.22, "O": 0.18}, "electronic_permittivity_in_the_slab's_middle_in_r²SCAN": 2.3, "change_of_the_vacuum_level_from_the_clean_face's_in_r²SCAN_eV": -0.01}, "lines": [{"line": "Si 2p3/2", "atom": "Si1", "which_is": "Si in Si(OEt)4 (which has no bond to the surface), bonded to 4 O", "atoms_like_it_with_itself": 1, "bond_lengths_ang": {"O": [1.62, 1.62, 1.63, 1.63]}, "height_over_the_clean_face's_outermost_heavy_atom_ang": 1.4, "binding_energy_eV": {"r²SCAN": 106.88, "HSE06": 106.92, "PBEsol": 106.69}, "shifts": [{"from": "the substrate's own line", "eV": {"r²SCAN": -1.21, "HSE06": -1.18, "PBEsol": -1.14}, "initial-state_part_in_r²SCAN_eV": -1.27, "final-state_part_in_r²SCAN_eV": 0.06}, {"from": "free Si(OEt)4's Si bonded to 4 O", "eV": {"r²SCAN": -0.62, "HSE06": -0.62, "PBEsol": -0.66}, "initial-state_part_in_r²SCAN_eV": -0.02, "final-state_part_in_r²SCAN_eV": -0.6}], "in_r²SCAN": {"bader_charge_without_and_with_the_hole_e": [3.19, 3.41], "species'_gain_of_bader_electrons_with_the_hole": 0.05, "correction_for_the_hole's_images_already_included_eV": 2.53}}, {"line": "O 1s", "atom": "O2", "which_is": "O in Si(OEt)4 (which has no bond to the surface), bonded to C and Si", "atoms_like_it_with_itself": 4, "bond_lengths_ang": {"C": [1.43], "Si": [1.62]}, "height_over_the_clean_face's_outermost_heavy_atom_ang": -0.2, "binding_energy_eV": {"r²SCAN": 536.76, "HSE06": 536.73, "PBEsol": 536.81}, "shifts": [{"from": "the substrate's own line", "eV": {"r²SCAN": -0.58, "HSE06": -0.55, "PBEsol": -0.49}, "initial-state_part_in_r²SCAN_eV": -0.59, "final-state_part_in_r²SCAN_eV": 0.01}, {"from": "free Si(OEt)4's O bonded to C and Si", "eV": {"r²SCAN": -0.8, "HSE06": -0.81, "PBEsol": -0.85}, "initial-state_part_in_r²SCAN_eV": -0.05, "final-state_part_in_r²SCAN_eV": -0.75}], "in_r²SCAN": {"bader_charge_without_and_with_the_hole_e": [-1.4, -0.79], "species'_gain_of_bader_electrons_with_the_hole": 0.04, "range_of_the_like_atoms'_initial-state_shifts_from_this_one_eV": [-0.03, 0.07], "correction_for_the_hole's_images_already_included_eV": 2.42}}, {"line": "C 1s", "atom": "C3", "which_is": "C in Si(OEt)4 (which has no bond to the surface), bonded to 2 H, O and C", "atoms_like_it_with_itself": 4, "bond_lengths_ang": {"H": [1.09, 1.09], "O": [1.43], "C": [1.51]}, "height_over_the_clean_face's_outermost_heavy_atom_ang": -1.0, "binding_energy_eV": {"r²SCAN": 290.98, "HSE06": 291.02, "PBEsol": 290.92}, "shifts": [{"from": "free Si(OEt)4's C bonded to 2 H, O and C", "eV": {"r²SCAN": -1.02, "HSE06": -1.02, "PBEsol": -1.07}, "initial-state_part_in_r²SCAN_eV": -0.17, "final-state_part_in_r²SCAN_eV": -0.85}], "in_r²SCAN": {"bader_charge_without_and_with_the_hole_e": [0.52, -0.57], "species'_gain_of_bader_electrons_with_the_hole": 0.04, "range_of_the_like_atoms'_initial-state_shifts_from_this_one_eV": [-0.04, 0.21], "correction_for_the_hole's_images_already_included_eV": 2.36}}, {"line": "C 1s", "atom": "C4", "which_is": "C in Si(OEt)4 (which has no bond to the surface), bonded to 3 H and C", "atoms_like_it_with_itself": 4, "bond_lengths_ang": {"H": [1.09, 1.09, 1.09], "C": [1.51]}, "height_over_the_clean_face's_outermost_heavy_atom_ang": -0.9, "binding_energy_eV": {"r²SCAN": 289.31, "HSE06": 289.33, "PBEsol": 289.27}, "shifts": [{"from": "free Si(OEt)4's C bonded to 3 H and C", "eV": {"r²SCAN": -1.12, "HSE06": -1.12, "PBEsol": -1.17}, "initial-state_part_in_r²SCAN_eV": -0.24, "final-state_part_in_r²SCAN_eV": -0.88}], "in_r²SCAN": {"bader_charge_without_and_with_the_hole_e": [0.0, -1.12], "species'_gain_of_bader_electrons_with_the_hole": 0.04, "range_of_the_like_atoms'_initial-state_shifts_from_this_one_eV": [-0.04, 0.28], "correction_for_the_hole's_images_already_included_eV": 2.35}}], "agreement_of_the_functionals": {"shifts_whose_sign_they_agree_on": 6, "shifts_whose_sign_they_disagree_on": 0, "their_mean_span": "0.06 eV, or 7% of the shifts' mean size"}, "clean_face's_top_atoms'_binding_energies_in_r²SCAN_eV": ["C bonded to 3 H and Si, 0.7 Å deep: 289.31", "Si bonded to 3 O and C, 1.6 Å deep: 107.43", "O bonded to 2 Si, 1.6 Å deep: 537.11", "Si bonded to 2 O and 2 C, 1.8 Å deep: 106.66", "Si bonded to 4 O, 2.1 Å deep: 108.08"], "structure": {"about": "In Å, with z along the outward normal. The atoms with lines are numbered, and the rest of the species and the slab's nearest atoms follow.", "cell_ang": [[12.048, 0.0, 0.0], [-0.184, 12.041, 0.0], [0.0, 0.0, 25.0]], "atoms": ["Si1 0.00 0.00 0.00", "O2 -0.33 -0.27 -1.57", "C3 0.21 -1.31 -2.39", "C4 -0.62 -2.57 -2.30", "C 2.35 0.87 2.24", "C 2.27 -0.40 1.42", "O 1.61 -0.19 0.17", "H 1.35 1.23 2.49", "H 2.87 1.65 1.69", "H 2.89 0.68 3.17", "H 1.75 -1.19 1.98", "H 3.27 -0.76 1.18", "C -2.84 -2.05 0.89", "C -2.02 -0.97 1.55", "O -0.67 -1.01 1.08", "H -3.87 -2.03 1.26", "H -2.85 -1.92 -0.19", "H -2.42 -3.04 1.11", "H -2.45 0.02 1.35", "H -1.98 -1.11 2.63", "C 0.77 3.43 -0.14", "C -0.45 2.62 -0.52", "O -0.59 1.47 0.33", "H 0.71 3.74 0.90", "H 1.68 2.85 -0.28", "H 0.83 4.33 -0.77", "H -1.36 3.21 -0.41", "H -0.38 2.29 -1.56", "H -1.64 -2.37 -2.63", "H -0.19 -3.34 -2.93", "H -0.65 -2.94 -1.27", "H 1.24 -1.50 -2.08", "H 0.22 -0.92 -3.41", "H -4.48 -3.16 -1.33", "H 3.32 10.87 -1.40", "H -3.67 -0.50 -1.93", "H 2.79 9.35 -0.70", "O 0.98 5.75 -2.87", "H 3.02 14.35 -2.24", "H -3.26 -4.25 -1.98", "H 2.48 12.68 -2.39", "O -0.79 6.73 -4.58", "H -2.72 0.81 -1.24", "C 3.56 9.81 -1.32", "O -1.61 2.27 -4.02", "H 3.54 13.14 -1.06", "O -2.10 11.69 -5.13", "H -4.37 0.52 -0.67", "O -1.30 4.65 -2.95", "H 4.51 9.72 -0.80", "C -3.73 0.52 -1.56", "O 2.44 7.79 -2.86", "O -3.53 3.13 -2.45", "O -1.78 9.06 -5.61", "C 3.33 13.30 -2.12", "Si -2.40 3.62 -3.50", "H 3.68 5.13 -1.68"]}, "run_times": ["the ground state of a slab in VASP, in PBEsol and then r²SCAN and then HSE06, with its answer to a field (146 atoms): 1,706 s on 16 vCPUs (AMD EPYC).", "a core hole of a slab in VASP, in PBEsol and then r²SCAN and then HSE06, 4 runs (146 atoms): 496 to 673 s each on 16 vCPUs (AMD EPYC, Intel Xeon)."]}